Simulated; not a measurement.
{"reaction": "[VO(OH)₃] + C₆H₆O₂ ⇌ [VO(C₆H₅O₂)(OH)₂] + H₂O", "what": "Exchange of hydroxide, oxide or water for C₆H₆O₂, to give V(V) with 1 × catecholate, at a net charge of 0", "ligand": {"name": "catecholate", "as_a_neutral_molecule": "C₆H₆O₂", "SMILES_without_its_movable_protons,_and_with_its_donors_numbered": "[O-:1]c1ccccc1[O-:2]"}, "about": "An equilibrium in water at 25 °C and infinite dilution, of the sort that decides what wet etches, cleans and polishes dissolve and keep in solution. A complex here has one central atom, and is given in its lowest form found, with whatever number of bound waters that has. Ions and ligands are crossed to fill series, so many of these species would really precipitate, polymerise or react further, or form too slowly to be seen, and none of that is considered.", "series": ["Exchange of hydroxide, oxide or water for C₆H₆O₂, to give M(V) with 1 × catecholate, at a net charge of 0", "Exchange of hydroxide, oxide or water for L, with a charge of 0, to give V(V) with 1 × L, at a net charge of 0", "Exchange of hydroxide, oxide or water for C₆H₆O₂, to give V(V) with n × catecholate, at a net charge of 0", "Exchange of hydroxide, oxide or water for C₆H₆O₂, to give V(V) with 1 × catecholate, at a net charge of q"], "method": {"solvent": "There are two models of the water, both inside a continuum. The fuller one gives each solute 12 explicit outer waters, beyond any that are bound to its centre. The other has no outer waters. The continuum has no hydrogen bonds, and hydrates small or highly charged ions too weakly, so without outer waters a reaction that neutralises charge is often too favourable by many powers of ten.", "structures": "The learned potential OrbMol-v2, with a cheap continuum and corrections from DFT, searched the number of bound waters, the donors, the protons' places, the shape and the conformation. The lowest forms were then relaxed in B3LYP-D4 by PySCF, in C-PCM water with SMD's radii, with def2-SVP on H to F, def2-TZVP on heavier atoms (less the main groups' f functions), and diffuse functions on N, chalcogens and halogens. They were ranked by their free energy in ωB97M-V, the main method, less 8 kJ/mol for each bound water, which is our estimate of its gain from outer waters. The lowest was given outer waters, as were any close second and any likely form with one or two more bound waters, which may last only among outer ones. The lowest of those was then taken, by that method and the potential's vibrations, or by DFT's own where those were in doubt. It's used in every method. The model with no outer waters uses the form from which that cluster was begun, which needn't be its own lowest. Except under its clusters, a species is described below as it is with no outer waters.", "outer_waters": "The learned potential searched about 250 arrangements of the outer waters on that form, and B3LYP-D4 relaxed the whole of the likeliest cluster in which the solute keeps its protons and ligands. Its vibrations are from one-sided differences of DFT's forces, less the potential's estimate of their anharmonic error. A solute X has the chemical potential of X(H₂O)₁₂, less that of (H₂O)₁₂ at a twelfth of the liquid's concentration. One minimum so stands for the liquid's many arrangements. Bound waters may come off as it relaxes, which leaves more than 12 outer ones, and those further ones are subtracted at water's own chemical potential. The solute's conformation isn't searched again among the waters, so it may keep an inner hydrogen bond that they would really open. A free ligand, or an ion with only water's ligands, usually has the mean of two or three independent searches. Any CCSD(T) value with outer waters is ωB97M-V's, plus what CCSD(T) changes in the reaction without them, in which each proton is for this counted as H₃O⁺ less H₂O. There is none if a species has another form among the waters.", "free_energies": "All methods share the terms for nuclear motion: a rigid rotor with B3LYP-D4's unscaled harmonic vibrations, from differences of its forces, with Grimme's free-rotor entropy for modes under about 100 cm⁻¹. Small imaginary wavenumbers, which waters' nearly free turns often give, count as real. The terms include the spin's multiplicity and the symmetry number, which for a complex and its clusters is that of its donors on the nearest ideal polyhedron, halved if it's chiral and its ligand isn't. A linear complex has the whole molecule's, if that is larger. Other forms, conformers and orbital degeneracy aren't counted. Solutes are at 1 mol/L, and water is the pure liquid.", "stand_ins": "So it searched again, with a closed-shell element standing in for the centre, for the outer waters of [VO(OH)₃], and for the outer waters of [VO(C₆H₅O₂)(OH)₂]. DFT relaxed both results with the real element, and the second was taken if it was clearly lower or a new form.", "energies": "Final energies are single points by PySCF, in the def2-TZVPD basis with density fitting, in SMD's continuum of water at 25 °C, with SMD18's radii for Br and I and at least 2 Å for each metal. Elements past Kr have def2's scalar-relativistic core potentials, and there is no other relativity, no spin–orbit coupling and no counterpoise correction. The second continuum is C-PCM, with 1.2 times the van der Waals radii (1.32 Å for H, and at least 2.4 Å for metals) and no surface tensions. The values in a vacuum are on the same structures. There most ions with two or more negative charges don't bind their last electrons, which only the basis holds in. CCSD(T) is a composite estimate of its basis limit in a vacuum, with ωB97M-V's solvation energy added: Hartree–Fock in quadruple zeta, MP2's correlation extrapolated from triple and quadruple zeta (both by PySCF), and Psi4's DLPNO-CCSD(T) less its local MP2 in triple zeta, with its normal cut-offs, but for a tight one on pairs and looser ones on triples. The bases are jun-cc-pV(n+d)Z for H, B to F and Al to Cl, cc-pwCVnZ for the d block, and aug-cc-pwCVnZ less its highest diffuse shell for the heavier p block, with core potentials from Cu on. The d block's outer cores and the heavier p block's d shells are correlated, and other cores are frozen. On 14 small reactions of ours, the local approximation was 0.014 eV (0.6% of their mean size) from canonical CCSD(T) on average, and at most 0.04 eV (3%), and bound every complex a little too weakly. The local approximation can err more for a metal's oxo ions than for other species. On seven such reactions it was within 0.04 eV of canonical CCSD(T) for four, and off by 1.0, 2.2 and 2.3 powers of ten for the rest, the last being for HMnO₄'s pKa with no outer waters, which it puts at −2.0 against the canonical −4.3 (about 50% off).", "water": "With outer waters, a water molecule's chemical potential is the step from (H₂O)₁₂ to (H₂O)₁₃, by the means of about 16 searches of each. Without them, it's that of one molecule in the continuum, at 55.34 mol/L.", "properties": "Charges, spins and Wiberg's bond orders are of ωB97M-V's orbitals in SMD, in intrinsic atomic orbitals that are built on the free atoms' Hartree–Fock orbitals. The frontier levels are that calculation's too, where the lowest empty one is often a diffuse state, and the dipole is about the centre of mass.", "tests": "Of 464 species that were searched again with twice the starts, 13 came out over 14 kJ/mol lower with outer waters, which is 2.5 powers of ten in a constant, and 13 as much higher. The largest fall was 25 kJ/mol. Of 925 searches of outer waters on ions that had several, 1 ended over 25 kJ/mol above their middle one, or the lower of two. Such a stray is left out, but wouldn't be noticed in a complex with a ligand, which nearly always has only one. In 189 reactions with no outer waters, ωB97M-V/def2-QZVPPD was 2.9 kJ/mol from the main method on average (4.2% of their free energies' mean size). In 189 reactions with no outer waters, ωB97M-V by Psi4 was 0.9 kJ/mol from the main method on average (1.3% of their free energies' mean size).", "runs": "The runs below include those on rival forms, whose warnings needn't apply to the forms that are used."}, "doubts": ["Some of these results are doubtful; see the notes after them."], "results": [{"model": "with 12 outer waters", "equation": "[VO(OH)₃] + C₆H₆O₂ ⇌ [VO(C₆H₅O₂)(OH)₂] + H₂O", "known_error": "We found too few measured constants of this sort to check it. As a rough guide, this is the check of our binding constants. Against 553 binding constants that were measured, or follow from measured constants, ωB97M-V's values with 12 outer waters were 2.5 powers of ten off on average (50% of their mean size), with a mean error of +1.8.", "scatter": "Independent searches of one solute's outer waters scatter by about 6 kJ/mol, which here is a standard deviation of about 1.4 in the value.", "log₁₀ K of exchange": {"ωB97M-V": -0.2, "PBE0-D3(BJ)": 0.7, "r²SCAN-D4": 0.3}}, {"model": "with no outer waters", "equation": "[VO(OH)₃] + C₆H₆O₂ ⇌ [VO(C₆H₅O₂)(OH)₂] + H₂O", "known_error": "We found too few measured constants of this sort to check it. As a rough guide, this is the check of our binding constants. Against 553 binding constants that were measured, or follow from measured constants, ωB97M-V's values with no outer waters were 9.3 powers of ten off on average (185% of their mean size), with a mean error of +9.3.", "log₁₀ K of exchange": {"ωB97M-V": -1.9, "PBE0-D3(BJ)": -1.4, "r²SCAN-D4": -1.1, "LC-ωPBE-D3(BJ)": -1.7}, "in_another_continuum": {"ωB97M-V in C-PCM": -1.9}}], "free_energy's_parts_kJ_per_mol": {"ωB97M-V energy in a vacuum": 1.6, "ωB97M-V SMD solvation": -5.8, "B3LYP-D4 nuclear motion, with spin and symmetry": 15.1, "total with no outer waters": 10.9, "ωB97M-V change to the model with outer waters": -9.9, "total with 12 outer waters": 1.0}, "species": [{"species": "[VO(OH)₃]", "spin": "singlet", "coordination_number": 4, "shape": "tetrahedral", "bonds_to_the_centre": [{"donor": "O", "B3LYP-D4_lengths_Å": [1.574], "ωB97M-V_bond_orders": [2.01]}, {"donor": "OH", "B3LYP-D4_lengths_Å": [1.775, 1.775, 1.775], "ωB97M-V_bond_orders": [0.94, 0.94, 0.94]}], "ωB97M-V_charges_e": {"V": 1.52, "OH, on average": -0.34, "O": -0.51}, "most_positive_proton": {"on": "O", "ωB97M-V_charge_e": 0.428, "B3LYP-D4_bond_length_Å": 0.973}, "ωB97M-V_levels_eV": {"highest filled": -11.411, "lowest empty": -0.117}, "ωB97M-V_dipole_D": 2.32, "ωB97M-V_SMD_solvation_energy_kJ_per_mol": -60.7, "CCSD_T1_diagnostic": 0.0321, "B3LYP-D4_zero_point_energy_kJ_per_mol": 111.6, "symmetry_number": 3, "searched": {"relaxations by the learned potential": 264, "constitutions ranked by DFT": 13, "forms that DFT began to relax": 6}, "other_forms": [{"form": "[VO(OH)₃(H₂O)]", "spin": "singlet", "shape": "trigonal bipyramidal", "donors": {"OH": 3, "O": 1, "H₂O": 1}, "free_energy_above_it_with_no_outer_waters_kJ_per_mol": {"ωB97M-V": 16.4, "PBE0-D3(BJ)": 20.6, "r²SCAN-D4": 14.8, "LC-ωPBE-D3(BJ)": 21.4}}], "its_clusters_with_outer_waters": [{"hydrogen_bonds_given_to_the_outer_waters": 3, "hydrogen_bonds_taken_from_them": 4, "ωB97M-V_charge_on_them_e": 0.18, "B3LYP-D4_bonds_to_the_centre_Å": {"O": [1.592], "OH": [1.748, 1.755, 1.789]}, "ωB97M-V_chemical_potential_less_that_with_no_outer_waters_kJ_per_mol": 8.9}, {"hydrogen_bonds_given_to_the_outer_waters": 3, "hydrogen_bonds_taken_from_them": 4, "ωB97M-V_charge_on_them_e": 0.18, "B3LYP-D4_bonds_to_the_centre_Å": {"O": [1.594], "OH": [1.754, 1.756, 1.773]}, "ωB97M-V_chemical_potential_less_that_with_no_outer_waters_kJ_per_mol": 7.7}]}, {"species": "C₆H₆O₂", "spin": "singlet", "the_ligands'_movable_protons_are_on": {"phenolic O": 2}, "most_positive_proton": {"on": "O", "ωB97M-V_charge_e": 0.426, "B3LYP-D4_bond_length_Å": 0.97}, "ωB97M-V_most_negative_donor's_charge_e": -0.57, "ωB97M-V_levels_eV": {"highest filled": -8.312, "lowest empty": 1.026}, "ωB97M-V_dipole_D": 3.54, "ωB97M-V_SMD_solvation_energy_kJ_per_mol": -33.1, "CCSD_T1_diagnostic": 0.0114, "B3LYP-D4_zero_point_energy_kJ_per_mol": 284.4, "symmetry_number": 1, "searched": {"relaxations by the learned potential": 132, "constitutions ranked by DFT": 1, "forms that DFT began to relax": 2}, "its_clusters_with_outer_waters": [{"hydrogen_bonds_given_to_the_outer_waters": 2, "hydrogen_bonds_taken_from_them": 3, "ωB97M-V_charge_on_them_e": 0.05, "ωB97M-V_chemical_potential_less_that_with_no_outer_waters_kJ_per_mol": 5.6}, {"hydrogen_bonds_given_to_the_outer_waters": 2, "hydrogen_bonds_taken_from_them": 3, "ωB97M-V_charge_on_them_e": 0.03, "ωB97M-V_chemical_potential_less_that_with_no_outer_waters_kJ_per_mol": 10.7}, {"hydrogen_bonds_given_to_the_outer_waters": 2, "hydrogen_bonds_taken_from_them": 3, "ωB97M-V_charge_on_them_e": 0.04, "ωB97M-V_chemical_potential_less_that_with_no_outer_waters_kJ_per_mol": 4.7}]}, {"species": "[VO(C₆H₅O₂)(OH)₂]", "spin": "singlet", "coordination_number": 4, "shape": "tetrahedral", "bonds_to_the_centre": [{"donor": "phenolic O of C₆H₅O₂", "B3LYP-D4_lengths_Å": [1.778], "ωB97M-V_bond_orders": [0.86]}, {"donor": "O", "B3LYP-D4_lengths_Å": [1.575], "ωB97M-V_bond_orders": [2.02]}, {"donor": "OH", "B3LYP-D4_lengths_Å": [1.775, 1.777], "ωB97M-V_bond_orders": [0.95, 0.94]}], "ωB97M-V_charges_e": {"V": 1.5, "C₆H₅O₂": -0.35, "O": -0.5, "OH, on average": -0.33}, "the_ligands'_movable_protons_are_on": {"phenolic O": 1}, "most_positive_proton": {"on": "O", "ωB97M-V_charge_e": 0.429, "B3LYP-D4_bond_length_Å": 0.973}, "ωB97M-V_levels_eV": {"highest filled": -8.461, "lowest empty": -0.294}, "ωB97M-V_dipole_D": 3.07, "ωB97M-V_SMD_solvation_energy_kJ_per_mol": -68.7, "CCSD_T1_diagnostic": 0.0255, "B3LYP-D4_zero_point_energy_kJ_per_mol": 336.2, "symmetry_number": 1, "searched": {"relaxations by the learned potential": 176, "constitutions ranked by DFT": 29, "forms that DFT began to relax": 9}, "other_forms": [{"form": "[VO(C₆H₅O₂)(OH)₂(H₂O)]", "spin": "singlet", "shape": "trigonal bipyramidal", "donors": {"phenolic O of C₆H₅O₂": 1, "H₂O": 1, "O": 1, "OH": 2}, "the_ligands'_movable_protons_are_on": {"phenolic O": 1}, "free_energy_above_it_with_no_outer_waters_kJ_per_mol": {"ωB97M-V": 7.6, "PBE0-D3(BJ)": 9.6, "r²SCAN-D4": 4.8, "LC-ωPBE-D3(BJ)": 11.4}}, {"form": "[VO(C₆H₄O₂)(OH)(H₂O)₂]", "spin": "singlet", "shape": "octahedral", "donors": {"phenolic O of C₆H₄O₂": 2, "OH": 1, "H₂O": 2, "O": 1}, "free_energy_above_it_with_no_outer_waters_kJ_per_mol": {"ωB97M-V": 25.6, "PBE0-D3(BJ)": 27.7, "r²SCAN-D4": 8.8, "LC-ωPBE-D3(BJ)": 33.0}}], "B3LYP-D4_harmonic_wavenumbers_cm⁻¹": "18 40 53 158 171 188 219 236 238 279 291 336 343 365 408 480 534 568 571 644 662 680 728 751 767 771 821 881 907 967 1007 1052 1063 1106 1148 1170 1252 1290 1306 1375 1482 1527 1643 1644 3181 3190 3199 3207 3755 3760 3771", "B3LYP-D4_atoms_Å": "V 0.000 0.000 0.000; O 2.110 -2.043 -1.803; C 1.652 -1.401 -2.911; C 2.324 -1.412 -4.137; C 1.796 -0.731 -5.238; C 0.589 -0.032 -5.124; C -0.090 -0.015 -3.903; C 0.435 -0.695 -2.799; O -0.237 -0.702 -1.616; H 3.266 -1.961 -4.216; H 2.334 -0.749 -6.189; H 0.175 0.501 -5.983; H -1.033 0.522 -3.784; O 1.285 0.911 -0.028; O 0.205 -1.310 1.183; O -1.431 0.959 0.427; H 2.947 -2.495 -1.998; H 1.029 -1.407 1.691; H -1.371 1.918 0.582", "its_clusters_with_outer_waters": [{"hydrogen_bonds_given_to_the_outer_waters": 3, "hydrogen_bonds_taken_from_them": 4, "ωB97M-V_charge_on_them_e": 0.17, "B3LYP-D4_bonds_to_the_centre_Å": {"phenolic O of C₆H₅O₂": [1.793], "O": [1.591], "OH": [1.749, 1.754]}, "ωB97M-V_chemical_potential_less_that_with_no_outer_waters_kJ_per_mol": -3.7}], "the_first_cluster's_B3LYP-D4_atoms_Å": "V 0.000 0.000 0.000; O 1.652 -2.479 -2.849; C 1.418 -1.291 -3.469; C 2.013 -0.942 -4.685; C 1.768 0.311 -5.256; C 0.925 1.226 -4.615; C 0.325 0.882 -3.401; C 0.567 -0.369 -2.824; O 0.000 -0.723 -1.641; H 2.675 -1.660 -5.175; H 2.243 0.570 -6.205; H 0.733 2.205 -5.058; H -0.336 1.577 -2.879; O 1.125 1.126 0.007; O 0.360 -1.244 1.176; O -1.565 0.713 0.345; H 2.266 -3.071 -3.374; H 1.330 -1.480 1.451; H -1.677 1.708 0.450; O 3.582 -1.763 -0.870; H 3.671 -0.812 -1.122; H 2.830 -2.074 -1.414; O 2.258 -4.635 2.163; H 2.550 -5.151 2.929; H 2.598 -5.106 1.360; O 4.859 -4.121 -1.695; H 4.627 -3.209 -1.416; H 4.252 -4.680 -1.152; O 3.516 0.909 -1.593; H 2.707 1.107 -1.082; H 3.221 0.912 -2.518; O 2.951 -7.931 -1.704; H 2.391 -7.444 -2.360; H 2.391 -8.652 -1.378; O 0.584 -4.545 -1.295; H 0.170 -4.326 -0.423; H 0.784 -3.692 -1.730; O -0.314 -3.971 1.233; H -0.243 -2.993 1.227; H 0.512 -4.260 1.680; O -1.828 3.332 0.651; H -1.317 3.817 -0.018; H -2.744 3.627 0.522; O 1.476 -6.292 -3.352; H 2.150 -5.645 -3.657; H 0.999 -5.801 -2.651; O 2.961 -5.548 -0.284; H 3.005 -6.471 -0.629; H 2.136 -5.180 -0.687; O 3.316 -4.243 -3.905; H 3.991 -4.224 -3.170; H 3.798 -4.062 -4.726; O 2.752 -1.944 1.726; H 2.662 -2.903 1.937; H 3.124 -1.908 0.807"}], "notes_on_the_results": {"doubts": ["[VO(OH)₃]: CCSD's T1 diagnostic is large, at 0.032, so CCSD(T) is less sure than usual."]}, "run_times": ["a search by a learned potential (OrbMol-v2, with a cheap continuum), with single points by B3LYP-D4 in C-PCM water in PySCF, 3 runs (3 to 14 atoms): 18 to 140 s each on 8 vCPUs (AMD EPYC).", "relaxation of the likeliest forms by B3LYP-D4 in C-PCM water, in PySCF, 3 runs (3 to 14 atoms): 17 to 209 s each on 4 vCPUs (AMD EPYC).", "a search by a learned potential (OrbMol-v2, with a cheap continuum), with single points and forces by B3LYP-D4 in C-PCM water in PySCF, 2 runs (17 to 28 atoms): 186 to 1,483 s each on 8 vCPUs (AMD EPYC, Intel Xeon).", "vibrations by B3LYP-D4 in C-PCM water, in PySCF, 4 runs (3 to 14 atoms): 5 to 352 s each on 4 vCPUs (AMD EPYC, Intel Xeon).", "def2-TZVPD single points in PySCF, in four functionals in SMD water, and in ωB97M-V also in C-PCM and a vacuum, 11 runs (3 to 22 atoms): 11 to 1,512 s each on 4 vCPUs (AMD EPYC, Intel Xeon).", "a search for forms with more bound waters by a learned potential (OrbMol-v2, with a cheap continuum), with single points by B3LYP-D4 in C-PCM water in PySCF, 2 runs (17 to 28 atoms): 71 to 193 s each on 8 vCPUs (AMD EPYC).", "a search of outer waters by a learned potential (OrbMol-v2, with a cheap continuum), 9 runs (44 to 58 atoms): 428 to 1,544 s each on 32 vCPUs (AMD EPYC, Intel Xeon).", "relaxation with outer waters by B3LYP-D4 in C-PCM water, in PySCF, 15 runs (44 to 58 atoms): 418 to 1,662 s each on 16 vCPUs (AMD EPYC, Intel Xeon).", "a search of outer waters by a learned potential (OrbMol-v2, with a cheap continuum), with a closed-shell stand-in for the centre, 6 runs (44 to 58 atoms): 882 to 1,723 s each on 32 vCPUs (AMD EPYC, Intel Xeon).", "def2-TZVPD single points in PySCF, in three functionals in SMD water, 7 runs (44 to 50 atoms): 749 to 1,018 s each on 16 vCPUs (AMD EPYC, Intel Xeon).", "vibrations with outer waters by B3LYP-D4 in C-PCM water, in PySCF, 10 runs (44 to 55 atoms): 1,084 to 3,090 s each on 32 vCPUs (AMD EPYC, Intel Xeon).", "relaxation of the likeliest forms by B3LYP-D4 in C-PCM water, in PySCF (25 atoms): 930 s on 8 vCPUs (AMD EPYC).", "vibrations by B3LYP-D4 in C-PCM water, in PySCF, 3 runs (19 to 22 atoms): 361 to 612 s each on 16 vCPUs (AMD EPYC, Intel Xeon).", "def2-TZVPD single points in PySCF, in three functionals in SMD water, 2 runs (55 to 58 atoms): 1,503 to 1,588 s each on 32 vCPUs (AMD EPYC, Intel Xeon)."]}